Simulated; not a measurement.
{"title": "Electromigration: the electrons' wind on dissolved V as it jumps into a vacancy of Ru", "method": "Plane-wave PAW DFT, at 570 eV with a Fermi–Dirac smearing of 0.1 eV and no spin–orbit coupling, in a cell of 72 sites at the cold lattice. r²SCAN relaxed this named jump's ends, from shaken starts, and its path, by a nudged elastic band of five images, and searched its start and top for lower electronic states. Other routes through the crystal weren't searched here. On a spline through that band, and with no further relaxation, 9 images (half of them by symmetry) gave self-consistent Hamiltonians on 6×6×6 k-points, which the program projected on s, p and d orbitals on 2×2×2. The highest energy is that of a parabola through the top three. The wind is from our own script, and not from that program. It sets each Hamiltonian into the infinite crystal, solves for the scattered waves at the Fermi level (broadened by 0.06 eV) to all orders, fills them as a current would with one relaxation time for all, and sums their work on the atom and its yielding neighbours. Between images it interpolates the Hamiltonians by a cubic, and takes more points of that wherever the force peaks. PBEsol, RPBE and LAK take the same path, scaled to each one's own volume of the crystal, and start from the same spin state. This is a jump in the bulk, whereas atoms in a thin line mostly move along its boundaries and faces. LAK's energies aren't given.", "our tests": "From cells of 64 sites to ones of 108 or 125, r²SCAN's K changed by 1 to 11% for the own atoms of Al, Cu and Mo, by 9 µΩ·cm (over half of a value near zero) for Rh's, and by 40% for Ni in NiAl. From about 100 sites to twice as many, it changed by 7% for that jump and by 4% for one of Al in CuAl2. Twice as many images changed it by 2% or less for Mn in Cu and Nb in Al3Nb, by 3 and 12 µΩ·cm (17% and nearly all, of values near zero) for Ir in IrAl and Rh in RhSi, and by 6 to 48% for Co in Cu, Rh, Ir, W and Co2Si, whose electronic state seems to switch on the way. A band of 11 images changed it by at most 5% in five crooked jumps, and twice the broadening raised Mo's by 11%. On unrelaxed jumps in PBEsol, a rough second route through the program's own linear response gave the force at the top within about 15% in Cu and Al and 35% in Mo. The single relaxation time is untested, and matters most where electrons and holes nearly cancel.", "lab check": "This method missed its lab check. Against 14 firmly measured effective charges times resistivities, nearly all in noble or simple metals, the main method had the wrong sign in 1 (sodium, whose cold cell distorted), and erred by a factor of 1.7 on average, with a wrong sign counted as tenfold. Against 14 less certain ones it had the wrong sign in 4, and the factor was 3.3. In transition metals its sign was wrong in 3 of 4. Most measurements include the direct force, and laboratories differ severalfold. We found none for Ru, Mo, Rh, Ir, W or a compound.", "host": {"formula": "Ru", "structure": "hcp", "space group": "P6_3/mmc (194)", "a, b and c in r²SCAN, Å": [2.705, 2.705, 4.264]}, "jump": {"sites": "from the Ru site to another", "length, Å": 2.7, "in units of a, b and c": [1.0, 1.0, 0.0], "its path, in r²SCAN": "With its copies this jump leads only within layers."}, "result": {"about": "K is the current's work over the whole jump, divided by the jump's length, the charge e and the current density. It's negative where the atom is pushed along the electrons' flow, towards the anode, and K over the metal's resistivity is the wind's part of this jump's effective charge Z*. The field's direct force isn't in it. An element's measured Z* combines all the jumps that carry it through the crystal, and a solute's also has the flow of vacancies around it.", "the wind's coefficient K, in µΩ·cm, for a current along the jump": {"r²SCAN": 133, "PBEsol": 128, "RPBE": 135, "LAK": 140}, "K with the Fermi level 0.05 eV lower and higher, in r²SCAN": [131, 135], "direction": "As calculated, with the current along the jump, the wind pushes it against the electrons' flow in each method, and their range is 9% of their mean. K's real sign may be the opposite, since this method often had the wrong sign against the few, uncertain measurements in transition metals.", "the size of its mean force at 10 MA/cm², in r²SCAN, eV/µm": 0.13, "the highest energy over the start, with no current, eV": {"r²SCAN": 1.39, "PBEsol": 1.44, "RPBE": 1.29}, "rates": {"about": "The common logarithm of (kT/h) exp(−E/kT), per second, for this jump once the vacancy is there, with the highest energy as E. The prefactor is assumed, so it may be a power of ten or two off. In our tests, larger cells changed such barriers by up to 7%, or by up to about 2.5 powers of ten at 105 °C.", "105 °C": {"r²SCAN": -5.6, "PBEsol": -6.3, "RPBE": -4.3}, "400 °C": {"r²SCAN": 2.7, "PBEsol": 2.4, "RPBE": 3.5}}}, "along the path, in r²SCAN": {"the atom's progress along the jump at each image, Å": [0.05, 0.36, 0.69, 1.02, 1.36, 1.7, 2.03, 2.36, 2.67], "energy at each image, eV": [0.0, 0.21, 0.67, 1.16, 1.39, 1.16, 0.67, 0.21, 0.0], "K in each stretch between images, µΩ·cm": [196, 162, 101, 94, 94, 101, 162, 197], "its nearest atoms in r²SCAN, Å": {"at the start": ["2 Ru at 2.61", "3 Ru at 2.64", "2 Ru at 2.65", "1 Ru at 2.69", "1 Ru at 2.71", "1 Ru at 2.73", "1 Ru at 2.77"], "at the top": ["1 Ru at 2.34", "2 Ru at 2.40", "1 Ru at 2.48"]}, "the whole defect's resistivity, µΩ·cm per at.%": {"by our script, with Ziman's formula, along the jump": {"at the start": 8.48, "at the middle image": 11.5}, "at the start, as a mean over directions": {"by that formula": 8.51, "by the program's own solver, in r²SCAN": 8.27}}}, "series": ["The electrons' wind on dissolved V in conductors for wiring", "The electrons' wind on atoms that jump 2.70 Å into a vacancy of Ru"], "structures, in r²SCAN": {"crystal": {"primitive vectors, Å": [[2.7045, 0.0, 0.0], [-1.3523, 2.3422, 0.0], [0.0, 0.0, 4.2635]], "atoms, Å": ["Ru 0 1.5615 1.0659", "Ru 1.3523 0.7807 3.1976"], "supercell, in primitive vectors": [[2, 4, 0], [-4, -2, 0], [0, 0, 3]]}, "the jump's two sites, Å": [[0.0, 1.5615, 1.0659], [1.3523, 3.9036, 1.0659]], "the atom and its nearest at the start, from its first site": ["V -0.002 0.054 -0.001", "Ru 0.023 1.575 -2.123", "Ru 0.023 1.575 2.123", "Ru 1.348 -0.763 -2.12", "Ru 1.348 -0.762 2.121", "Ru -1.339 2.336 0", "Ru -1.345 -0.784 -2.12", "Ru -1.346 -0.784 2.121", "Ru -2.688 0.007 0", "Ru 2.705 0.004 0", "Ru 1.334 -2.332 0", "Ru -1.351 -2.364 0", "Ru 2.664 1.577 -2.114", "Ru 2.664 1.577 2.114", "Ru -2.706 1.557 -2.127", "Ru -2.706 1.557 2.128", "Ru -0.002 -3.116 2.126", "Ru -0.002 -3.116 -2.126", "Ru -0.002 0.006 4.247", "Ru -0.002 0.006 -4.247"], "the atom and its nearest at the top, from its first site": ["V 0.784 1.109 -0.001", "Ru 2.809 -0.058 0", "Ru -0.012 1.569 -2.213", "Ru -0.012 1.569 2.213", "Ru -1.365 2.35 0", "Ru 2.671 1.562 -2.111", "Ru 1.335 -0.753 2.11", "Ru 1.336 -0.755 -2.11", "Ru 2.671 1.562 2.111", "Ru 1.346 -2.342 0", "Ru 4.054 2.35 0", "Ru 1.368 3.866 -2.117", "Ru -1.313 -0.776 -2.117", "Ru 1.368 3.865 2.118", "Ru -1.314 -0.777 2.118", "Ru -2.673 -0.01 0", "Ru 0.025 4.665 0"]}, "run_times": ["r²SCAN relaxation of the perfect crystal (2 atoms): 9 s on 8 vCPUs (AMD EPYC).", "r²SCAN relaxations and nudged elastic band in the DFT code (71 atoms): 13,339 s on 16 vCPUs (Intel Xeon Platinum 8488C).", "r²SCAN single points along a jump, with their models in local orbitals, in the DFT code (71 atoms): 5,592 s on 16 vCPUs (Intel Xeon).", "PBEsol stresses of the perfect crystal, for its volume, in the DFT code (2 atoms): 14 s on 8 vCPUs (AMD EPYC).", "PBEsol single points along a jump, with their models in local orbitals, in the DFT code (71 atoms): 6,344 s on 16 vCPUs (AMD EPYC 9755).", "RPBE stresses of the perfect crystal, for its volume, in the DFT code (2 atoms): 15 s on 8 vCPUs (AMD EPYC).", "RPBE single points along a jump, with their models in local orbitals, in the DFT code (71 atoms): 4,303 s on 16 vCPUs (Intel Xeon Platinum 8488C).", "LAK stresses of the perfect crystal, for its volume, in the DFT code (2 atoms): 19 s on 8 vCPUs (AMD EPYC).", "LAK single points along a jump, with their models in local orbitals, in the DFT code (71 atoms): 2,120 s on 16 vCPUs (AMD EPYC).", "r²SCAN residual resistivity in the DFT code (71 atoms): 638 s on 16 vCPUs (Intel Xeon)."]}